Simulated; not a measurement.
{"formula": "C13H13Cl2CuN3OS", "space_group": "P-1", "property": "magnetic ground state among collinear orders", "method": {"name": "r²SCAN+rVV10", "program": "dft", "known_error": "On insulators without a U in our tests, it told rightly whether a magnet has a net moment or is an antiferromagnet in 124 of 135, missed measured ordered moments by 0.4 μB on average, and gave an order to 9 of 22 that really have none. Its competing phases and elements may have used any of our builds. Put on one zero, their energies agreed within 0.13 meV per atom in nine of ten, but about one magnetic run in fifty ended in another state."}, "notes": ["The moments are spins alone, and a site's is that within a sphere whose radius is about 0.4 of its atom's shortest bond.", "A label such as N3 counts that element's sites, in the structure's order.", "r²SCAN binds monovalent Cu in oxides too weakly against divalent Cu and the metal, by about 0.1 eV for each Cu atom in our test against measurement. So it makes Cu₂O unstable against CuO and Cu, though the real one is stable. r²SCAN binds monovalent Cu in halides too weakly against divalent Cu and the metal, by 0.3 to 0.5 eV for each Cu atom in our tests against measurement. So it makes the real CuCl, CuBr and CuI unstable, and halides with less Cu too stable.", "Without a U, the gap in r²SCAN+rVV10 of a compound with moments on an open d shell can be several times too narrow."], "caution": "Some of these results are doubtful; see the notes after them.", "values": {"magnetic_order": "ferromagnetic", "kind_of_order_is_decided_in_this_method": false, "net_moment_μB_per_formula_unit": 1.0, "magnetisation_T": 0.033, "site_moments_μB": {"N3": 0.06, "Cu": 0.62, "O": 0.05, "Cl1": 0.08, "Cl2": 0.08}, "list_of_orders": [{"order": "spins opposed in none of the Cu–Cu pairs at 3.81 Å, none at 6.37 Å, all at 7.32 Å and none at 9.61 Å", "energy_meV_per_magnetic_atom": -0.2}, {"order": "spins opposed in none of the Cu–Cu pairs at 3.81 Å, none at 6.37 Å, all at 7.32 Å and all at 9.61 Å", "energy_meV_per_magnetic_atom": -0.2}, {"order": "spins opposed in none of the Cu–Cu pairs at 3.81 Å, all at 6.37 Å, all at 7.32 Å and none at 9.61 Å", "energy_meV_per_magnetic_atom": -0.1}, {"order": "spins opposed in none of the Cu–Cu pairs at 3.81 Å, all at 6.37 Å, all at 7.32 Å and all at 9.61 Å", "energy_meV_per_magnetic_atom": -0.1}, {"order": "parallel spins", "energy_meV_per_magnetic_atom": 0}, {"order": "spins opposed in all of the Cu–Cu pairs at 3.81 Å, all at 6.37 Å, all at 7.32 Å and none at 9.61 Å", "energy_meV_per_magnetic_atom": 0.5}]}, "structure": {"cell": {"a": 7.715, "b": 8.958, "c": 10.367, "alpha": 91.33, "beta": 98.42, "gamma": 95.44}, "sites": [["N", "2i", 0.0983, 0.1709, 0.1019], ["N", "2i", 0.1374, 0.0008, 0.2618], ["N", "2i", 0.161, 0.7363, 0.006], ["H", "2i", 0.0559, 0.6625, 0.6611], ["H", "2i", 0.1175, 0.4698, 0.7606], ["H", "2i", 0.179, 0.1174, 0.675], ["H", "2i", 0.208, 0.5031, 0.2559], ["H", "2i", 0.2325, 0.1935, 0.1172], ["H", "2i", 0.2551, 0.3106, 0.9306], ["H", "2i", 0.2676, 0.0245, 0.2547], ["H", "2i", 0.3529, 0.761, 0.6185], ["H", "2i", 0.3662, 0.4552, 0.6586], ["H", "2i", 0.3746, 0.6407, 0.1003], ["H", "2i", 0.3837, 0.9155, 0.4267], ["H", "2i", 0.4276, 0.2681, 0.683], ["H", "2i", 0.4518, 0.6054, 0.4074], ["Cu", "2i", 0.3258, 0.855, 0.9091], ["C", "2i", 0.0127, 0.2515, 0.0036], ["C", "2i", 0.0234, 0.063, 0.1734], ["C", "2i", 0.0377, 0.413, 0.8257], ["C", "2i", 0.0635, 0.1467, 0.6125], ["C", "2i", 0.0791, 0.2354, 0.5051], ["C", "2i", 0.0704, 0.7311, 0.5779], ["C", "2i", 0.1042, 0.9067, 0.3636], ["C", "2i", 0.1159, 0.3243, 0.9195], ["C", "2i", 0.1418, 0.5726, 0.184], ["C", "2i", 0.2354, 0.6492, 0.0988], ["C", "2i", 0.2366, 0.786, 0.5534], ["C", "2i", 0.2543, 0.8726, 0.4465], ["C", "2i", 0.4173, 0.3595, 0.6155], ["O", "2i", 0.138, 0.9768, 0.8429], ["S", "2i", 0.2861, 0.2984, 0.4614], ["Cl", "2i", 0.4853, 0.6676, 0.8664], ["Cl", "2i", 0.4893, 0.9628, 0.1588]], "relaxed_in": "r²SCAN+rVV10", "starting_structure": "a measured one from the Crystallography Open Database"}, "ground_state": {"method": "r²SCAN+rVV10", "program": "dft", "energy_above_hull_meV_per_atom": 222}, "notes_on_the_results": {"notes": ["By their coarse meshes of k-points, the list's energies can be several meV off.", "The lowest orders that were compared lie within 1 meV per magnetic atom of each other, so in this method the crystal would order only below about 10 K, if at all, unless other pairs of spins couple more strongly.", "The magnetic order is undecided, since the lowest states are too close to rank with confidence. One of them has opposed spins and no net moment, and the values are for another.", "No state is clearly lower than this one, of those found from 17 collinear starts. The list's distances and energies, per Cu, are from rougher runs with fewer k-points, on the structure relaxed from parallel spins. With the full k-points, and relaxed only where that promised a gain, the best other state lies 0.2 meV per Cu lower. That is so slight that parallel spins are shown by convention. The list leaves out further states, from 0.0 up."]}}